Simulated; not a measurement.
{"formula": "Ag(C2H6N2S)(CN)", "space_group": "P-1", "property": "refractive index and optical absorption", "method": {"name": "r²SCAN+rVV10 by independent particles, moved to HSE06's gap, without excitons, local fields, phonons or spin–orbit coupling", "program": "dft", "known_error": "In our tests on 54 crystals with direct gaps over 1.2 eV, it missed the refractive index measured below the gap by 3% on average, while Abbe numbers were about a quarter too high, and absorption near the edge was often only half the measured."}, "notes": ["Local fields would lower the index and the absorption most for light polarised perpendicular to its chains.", "Coordinates of k are in the reciprocal axes of the conventional cell.", "The remaining notes are on the crystal's structure and ground state.", "r²SCAN+rVV10 puts Cu's and Ag's filled d levels too high, so such a compound's gap is typically 0.6 to 1.1 eV too narrow, and can close."], "structure": {"cell": {"a": 3.979, "b": 9.26, "c": 9.59, "alpha": 115.69, "beta": 98.68, "gamma": 94.2}, "sites": [["Ag", "2i", 0.2078, 0.1416, 0.0207], ["C", "2i", 0.1232, 0.1192, 0.2231], ["C", "2i", 0.3102, 0.5852, 0.3804], ["C", "2i", 0.4184, 0.7202, 0.217], ["N", "2i", 0.0903, 0.1186, 0.3416], ["N", "2i", 0.2546, 0.6018, 0.2357], ["N", "2i", 0.3623, 0.1614, 0.6632], ["H", "2i", 0.1526, 0.473, 0.3578], ["H", "2i", 0.0964, 0.5115, 0.1385], ["H", "2i", 0.2401, 0.6876, 0.4776], ["H", "2i", 0.2428, 0.0701, 0.6786], ["H", "2i", 0.2993, 0.1577, 0.5541], ["H", "2i", 0.5798, 0.577, 0.4156], ["S", "2i", 0.3329, 0.7119, 0.0309]], "relaxed_in": "r²SCAN+rVV10", "starting_structure": "a measured one from the Crystallography Open Database"}, "values": {"refractive_index_at_long_wavelengths": 1.84, "electronic_permittivity": 3.37, "refractive_index_at_589_nm": 1.88, "refractive_index_at_589_nm_by_polarisation": {"at 41° from a": 1.72, "at 51° from a": 1.88, "at 16° from c": 2.04}, "birefringence_at_long_wavelengths": 0.295, "birefringence_at_589_nm": 0.323, "abbe_number": 24, "onset_of_direct_absorption_at_1_per_μm_eV": 4.36, "onset_above_band_gap_eV": 0.12, "onset_of_direct_absorption_at_10_per_μm_eV": 4.7, "direct_absorption_at_589_nm_per_μm": 0, "efficiency_of_an_ideal_solar_cell_0.5_μm_thick_by_direct_absorption_percent": 0.0}, "ground_state": {"method": "r²SCAN+rVV10", "program": "dft", "energy_above_hull_meV_per_atom": 170, "magnetic_order": "none"}, "notes_on_the_results": {"notes": ["Every transition is moved up by 0.86 eV, which makes the least direct gap 4.29 eV, as in HSE06. The band gap in HSE06 is 4.25 eV, and without phonons nothing is absorbed between the two.", "The transition across r²SCAN+rVV10's least direct gap, at the zone-boundary point k = (0, 0, 0.5), is weak: its Kane energy 2|p|²/m is 0.20 eV, as a mean over polarisations. The first transition at that point whose mean Kane energy is 1 eV or more lies 0.63 eV higher.", "Some polarisation reaches 1 per μm at 4.31 eV, and at 4.70 eV all of them do, a spread of 0.39 eV. The first polarisation lies at 3° from c and the last at 57° from b, 75° apart.", "Up to 11 eV, the mean ε₂, smoothed, has peaks of 2.9 at 5.2 eV, 3.6 at 6.4 eV, 2.3 at 7.8 eV and 2.8 at 8.7 eV.", "The onsets share the error of HSE06's gap. In our tests on crystals other than halides to which it gave 4 to 6 eV, HSE06 missed 14 measured band gaps by 0.4 eV on average, nearly always too narrow, and 28 edges of absorption by as much, either way.", "The remaining notes are on the crystal's structure and ground state.", "Its volume ends 7% smaller than in the measured structure from which it began. The calculation leaves out thermal and zero-point expansion."]}, "run_times": {"this_property": ["HSE06 single point with band energies (28 atoms, 20 k-points, bands at 6 k-points): 20 s on 16 vCPUs (AMD EPYC).", "r²SCAN+rVV10 single point with independent-particle optics, 2 runs (28 atoms, 63 k-points): 17 s (1 k-point for the optics, 41 empty bands) and 2.5 min (73 empty bands) on 16 vCPUs (AMD EPYC).", "Together these used 50 vCPU-minutes."]}}